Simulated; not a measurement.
{"material": "amorphous Zn₆₁In₃₃W₆ oxide", "family": "amorphous oxide semiconductors", "design": {"base": "Zn", "second": "W", "second_percent": 6, "third": "In", "third_percent": 33, "fourth": null, "fourth_percent": 0}, "nominal_atomic_percent": {"In": 14.44, "O": 56.24, "W": 2.63, "Zn": 26.7}, "method": "One cell of this glass, which learned potentials quenched from the melt and DFT then relaxed. One cell's values scatter about the glass's. Springs kept the hot anions from pairing. So fast a quench leaves more disorder than a real glass has, and the composition may really crystallise or unmix. VASP then calculated the cells in r²SCAN+rVV10 at one k-point, without spin. A cell counts as relaxed if no force is over 0.15 eV/Å. A learned potential proposes how the ions follow a strain or a field, and directions in which it slides are pinned. That can leave one cell's modulus a fifth too high. The moduli are Voigt's averages, an upper bound. Neighbours are counted within 1.32 times the cation's usual distance to its three nearest anions, and their means are over the cations. The mean bond length averages each kind of bond's median. The formation energy is from the elements' crystals and molecules, whose runs had their own cutoff and k-meshes, with no correction. The electrons' responses are plain r²SCAN's. ε∞ is from our DFT code, by perturbation theory on a 3×3×3 mesh, with the cells as VASP had relaxed them. The ions' part of κ is VASP's, with Born charges from a finite field at one k-point. The spectrum is VASP's, of independent electrons on a 3×3×3 mesh, with the empty bands raised by HSE06's shift. Tauc's line is fitted where α is 30,000 to 200,000 per cm, and no gap is given where it ends well below the cells' lowest transitions. The index is at 633 nm, from our DFT code's ε∞, with that spectrum's dispersion.", "check_against_measurements": {"summary": "Against measurements on dense films and bulk glasses of oxides and oxynitrides, this method's mean error, and its root-mean-square error in a change, were: density 1% low and 5% (45 cases); Young's modulus 18% low and 21% (29 cases); index 1% high and 3% (34 cases); dielectric constant κ 3% low and 37% (76 cases); Tauc gap 13% low and 23% (31 cases, and 1 with no value). Over amorphous materials of all sorts, they were 1% high and 2% for 50 bond lengths, and 1% high and 13% for 53 coordination numbers. No formation energy or thermal conductivity was compared. Those cases had ε∞ from VASP's finite field at one k-point, so the index and κ with our DFT code's ε∞ haven't been compared with measurements.", "properties": {"density": {"bar": "met", "least_change_taken_as_resolved": "12%"}, "Young's modulus": {"bar": "missed, with an error in a change of 21% (23% among films), against a bar of 11% and 64% for predicting no change", "least_change_taken_as_resolved": "26%"}, "refractive index": {"bar": "missed, with an error in a change of 4.1% among films, against a bar of 3.5% and 19% for predicting no change", "least_change_taken_as_resolved": "7%"}, "dielectric constant κ": {"bar": "missed, with an error in a change of 37% (45% among films), against a bar of 15% and 90% for predicting no change", "least_change_taken_as_resolved": "57%"}, "mean bond length": {"bar": "missed, with an error in a change of 2.7% among films, against a bar of 2% and 22% for predicting no change", "least_change_taken_as_resolved": "4%"}, "mean coordination number": {"bar": "missed, with an error in a change of 13% (15% among films), against a bar of 10% and 69% for predicting no change", "least_change_taken_as_resolved": "17%"}}}, "atoms_in_the_cell": {"In": 14, "O": 57, "W": 3, "Zn": 27}, "density_g_per_cm3": 6.266, "youngs_modulus_gpa": 93.222, "mean_coordination": 4.682, "mean_bond_length_angstrom": 2.042, "formation_energy_ev_per_atom": -1.707, "static_dielectric_constant": 13.762, "refractive_index": 2.164, "bulk_modulus_gpa": 104.177, "shear_modulus_gpa": 34.505, "electronic_dielectric_constant": 4.399, "hse06_gap_between_levels_at_gamma_ev": 2.519, "failures": [], "structure_from_the_learned_potential": {"cubic_cell_side_angstrom": 10.871, "positions_angstrom": {"In": [[4.463, 8.383, 6.948], [2.259, 0.438, 9.102], [9.991, 7.07, 3.949], [7.34, 2.069, 6.198], [1.515, 9.317, 1.39], [6.217, 10.835, 8.854], [8.435, 4.124, 2.493], [0.713, 3.87, 3.182], [4.705, 9.555, 3.755], [5.385, 3.944, 1.346], [1.124, 8.913, 6.779], [4.494, 5.633, 9.476], [7.077, 1.271, 3.327], [4.982, 4.532, 6.541]], "O": [[6.879, 1.865, 8.302], [6.267, 0.191, 0.025], [10.302, 8.05, 2.1], [6.682, 5.608, 2.373], [4.968, 6.393, 7.555], [10.186, 2.899, 1.905], [5.158, 7.654, 10.161], [0.417, 3.064, 5.107], [5.899, 8.549, 2.255], [2.376, 5.588, 8.836], [0.727, 10.714, 5.905], [2.989, 4.673, 5.773], [2.094, 2.536, 2.331], [5.37, 2.59, 5.926], [8.133, 8.549, 10.628], [5.85, 8.146, 5.084], [10.386, 7.442, 9.888], [8.178, 0.066, 1.946], [4.495, 6.729, 3.468], [10.375, 4.924, 8.894], [0.498, 6.981, 7.413], [0.38, 10.025, 8.581], [1.251, 1.813, 10.414], [5.069, 0.577, 2.801], [2.175, 7.642, 0.351], [1.807, 5.785, 3.253], [4.273, 2.426, 0.25], [8.841, 2.788, 10.309], [2.905, 9.222, 8.25], [8.622, 10.772, 9.172], [2.899, 1.322, 4.935], [10.542, 9.882, 0.186], [8.064, 2.949, 4.346], [4.13, 3.798, 8.342], [6.369, 9.08, 7.806], [4.094, 5.564, 0.759], [4.73, 10.213, 5.792], [6.063, 4.318, 10.209], [0.555, 10.815, 2.554], [7.513, 0.266, 5.125], [1.269, 4.684, 0.396], [9.316, 2.377, 6.917], [3.027, 10.331, 0.14], [2.776, 7.675, 5.967], [9.198, 8.312, 7.953], [1.674, 2.104, 7.651], [4.611, 3.686, 3.233], [7.063, 2.695, 1.745], [8.999, 5.259, 0.75], [7.982, 6.17, 8.858], [7.977, 7.463, 3.891], [9.237, 5.602, 6.424], [6.425, 5.405, 5.171], [0.44, 8.23, 4.836], [2.699, 9.266, 3.253], [9.858, 5.052, 3.73], [4.292, 0.861, 8.461]], "W": [[9.777, 9.365, 9.458], [9.685, 6.32, 8.0], [6.348, 6.647, 3.923]], "Zn": [[4.194, 1.07, 6.45], [2.147, 3.664, 8.604], [2.333, 6.006, 1.428], [7.912, 4.623, 10.115], [6.91, 7.742, 9.191], [8.889, 1.899, 8.684], [3.537, 5.058, 3.901], [9.542, 3.904, 5.448], [3.455, 8.632, 10.019], [7.033, 9.527, 1.052], [6.807, 9.625, 5.932], [2.475, 3.093, 0.462], [0.082, 1.486, 6.468], [1.598, 10.813, 4.226], [5.239, 2.595, 9.315], [5.086, 7.158, 1.245], [2.246, 6.081, 6.948], [4.497, 0.572, 0.844], [7.884, 1.434, 0.456], [1.087, 6.344, 10.019], [9.72, 9.899, 2.194], [2.206, 2.886, 5.842], [0.577, 1.46, 1.365], [9.305, 7.137, 0.681], [2.152, 7.577, 4.13], [10.396, 3.849, 0.105], [3.732, 2.02, 3.367]]}}, "structure_relaxed_by_dft": {"cubic_cell_side_angstrom": 10.862, "positions_angstrom": {"In": [[4.464, 8.375, 6.951], [2.247, 0.443, 9.091], [10.002, 7.065, 3.932], [7.33, 2.075, 6.187], [1.507, 9.299, 1.396], [6.207, 10.825, 8.84], [8.429, 4.115, 2.488], [0.71, 3.857, 3.181], [4.701, 9.547, 3.756], [5.386, 3.943, 1.347], [1.124, 8.909, 6.776], [4.48, 5.627, 9.477], [7.07, 1.267, 3.319], [4.979, 4.53, 6.545]], "O": [[6.868, 1.867, 8.287], [6.256, 0.194, 0.016], [10.328, 8.054, 2.089], [6.669, 5.596, 2.365], [4.988, 6.39, 7.565], [10.179, 2.896, 1.901], [5.146, 7.645, 10.168], [0.423, 3.07, 5.107], [5.894, 8.543, 2.265], [2.379, 5.587, 8.83], [0.722, 10.705, 5.895], [2.997, 4.674, 5.764], [2.099, 2.531, 2.329], [5.36, 2.593, 5.924], [8.125, 8.547, 10.615], [5.855, 8.126, 5.084], [10.377, 7.459, 9.876], [8.167, 0.069, 1.941], [4.491, 6.728, 3.468], [10.396, 4.945, 8.915], [0.504, 6.98, 7.414], [0.366, 10.026, 8.569], [1.252, 1.827, 10.399], [5.066, 0.57, 2.8], [2.168, 7.629, 0.354], [1.796, 5.773, 3.258], [4.274, 2.426, 0.252], [8.847, 2.786, 10.298], [2.894, 9.216, 8.245], [8.59, 10.76, 9.144], [2.899, 1.321, 4.94], [10.53, 9.897, 0.185], [8.053, 2.948, 4.341], [4.116, 3.791, 8.338], [6.362, 9.068, 7.803], [4.086, 5.549, 0.767], [4.726, 10.198, 5.788], [6.055, 4.319, 10.197], [0.556, 10.811, 2.551], [7.504, 0.269, 5.12], [1.277, 4.676, 0.391], [9.301, 2.375, 6.904], [3.002, 10.328, 0.143], [2.788, 7.669, 5.965], [9.185, 8.294, 7.937], [1.662, 2.102, 7.646], [4.625, 3.673, 3.237], [7.054, 2.687, 1.738], [8.997, 5.258, 0.754], [7.985, 6.166, 8.862], [7.989, 7.455, 3.879], [9.231, 5.594, 6.424], [6.429, 5.399, 5.173], [0.446, 8.219, 4.843], [2.701, 9.26, 3.242], [9.854, 5.049, 3.717], [4.28, 0.848, 8.459]], "W": [[9.761, 9.364, 9.456], [9.678, 6.329, 7.995], [6.353, 6.646, 3.921]], "Zn": [[4.191, 1.064, 6.452], [2.127, 3.658, 8.622], [2.323, 5.996, 1.431], [7.904, 4.617, 10.117], [6.892, 7.725, 9.187], [8.88, 1.894, 8.674], [3.537, 5.048, 3.883], [9.534, 3.908, 5.445], [3.448, 8.628, 10.019], [7.018, 9.519, 1.05], [6.818, 9.608, 5.924], [2.483, 3.095, 0.466], [0.076, 1.487, 6.449], [1.602, 10.816, 4.216], [5.232, 2.588, 9.305], [5.071, 7.149, 1.26], [2.239, 6.073, 6.94], [4.483, 0.569, 0.847], [7.871, 1.433, 0.441], [1.08, 6.345, 9.999], [9.709, 9.902, 2.19], [2.215, 2.889, 5.849], [0.57, 1.455, 1.355], [9.299, 7.138, 0.683], [2.167, 7.565, 4.131], [10.4, 3.85, 0.083], [3.736, 2.009, 3.37]]}}, "run_times": ["r²SCAN response to a field in our DFT code, 4 runs (101 to 102 atoms): 29 to 42 s each on one H100."]}